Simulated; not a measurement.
{"formula": "C6H8BKN4", "space_group": "Cmc2_1", "property": "electric field gradients and quadrupole couplings", "method": {"name": "r²SCAN+rVV10", "program": "dft", "known_error": "In our tests on 74 crystals, 83 quadrupole couplings of various elements lay typically 10% from the measured ones, and within 25% four times in five, though small ones can be far off."}, "notes": ["The gradients are for atoms at rest. Vzz is the tensor's principal value of largest size. A coupling is the size of eQVzz/h, for the isotope's tabulated quadrupole moment Q (Stone, IAEA, INDC(NDS)-0833, 2021). A site's number counts its element's sites in the structure's order.", "Our tests had no ²H, and no ¹⁴N in a molecule. Where water or a CH₃, NH₃ or NH₄ group turns, a measured coupling is an average, and can be far smaller.", "The remaining notes are on the crystal's structure and ground state.", "The gap in r²SCAN+rVV10 is typically 20 to 30% too narrow, by our tests."], "caution": "Some of these results are doubtful; see the notes after them.", "values": {"sites": {"K": {"Vzz_1e21_V_per_m2": -2.11, "asymmetry": 0.34, "isotope": "39K", "quadrupole_coupling_size_MHz": 3.08, "highest_NQR_line_MHz": 1.57}, "B": {"Vzz_1e21_V_per_m2": -1.41, "asymmetry": 0.64, "Vzz_axis": "at 29° to the line to its nearest atom, an H", "isotope": "11B", "quadrupole_coupling_size_MHz": 1.38, "highest_NQR_line_MHz": 0.736}, "C1": {"Vzz_1e21_V_per_m2": -2.32, "asymmetry": 0.38}, "C2": {"Vzz_1e21_V_per_m2": 1.85, "asymmetry": 0.92}, "C3": {"Vzz_1e21_V_per_m2": 1.39, "asymmetry": 0.08}, "N1": {"Vzz_1e21_V_per_m2": 5.77, "asymmetry": 0.2, "isotope": "14N", "quadrupole_coupling_size_MHz": 2.85, "highest_NQR_line_MHz": 2.28}, "N2": {"Vzz_1e21_V_per_m2": -8.26, "asymmetry": 0.79, "isotope": "14N", "quadrupole_coupling_size_MHz": 4.08, "highest_NQR_line_MHz": 3.87}, "H1": {"Vzz_1e21_V_per_m2": 1.91, "asymmetry": 0.03, "isotope": "2H", "quadrupole_coupling_size_MHz": 0.132, "highest_NQR_line_MHz": 0.1}, "H2": {"Vzz_1e21_V_per_m2": 1.86, "asymmetry": 0.0, "isotope": "2H", "quadrupole_coupling_size_MHz": 0.128, "highest_NQR_line_MHz": 0.096}, "H3": {"Vzz_1e21_V_per_m2": 2.88, "asymmetry": 0.08, "isotope": "2H", "quadrupole_coupling_size_MHz": 0.199, "highest_NQR_line_MHz": 0.153}, "H4": {"Vzz_1e21_V_per_m2": 2.93, "asymmetry": 0.07, "isotope": "2H", "quadrupole_coupling_size_MHz": 0.202, "highest_NQR_line_MHz": 0.155}, "H5": {"Vzz_1e21_V_per_m2": 3.02, "asymmetry": 0.06, "isotope": "2H", "quadrupole_coupling_size_MHz": 0.208, "highest_NQR_line_MHz": 0.159}}}, "structure": {"cell": {"a": 16.844, "b": 5.745, "c": 8.62}, "sites": [["K", "4a", 0, 0.0418, -0.0046], ["B", "4a", 0, 0.4872, 0.2285], ["C", "8b", 0.1271, 0.434, 0.8969], ["C", "8b", 0.161, 0.1023, 0.7881], ["C", "8b", 0.1828, 0.2571, 0.9065], ["N", "8b", 0.0759, 0.3821, 0.7812], ["N", "8b", 0.0966, 0.1778, 0.7126], ["H", "4a", 0, 0.2953, 0.2868], ["H", "4a", 0, 0.4811, 0.0885], ["H", "8b", 0.12, 0.4101, 0.4655], ["H", "8b", 0.189, 0.059, 0.2539], ["H", "8b", 0.2322, 0.2453, 0.9856]], "relaxed_in": "r²SCAN+rVV10", "starting_structure": "a measured one from the Crystallography Open Database"}, "ground_state": {"method": "r²SCAN+rVV10", "program": "dft", "energy_above_hull_meV_per_atom": 253, "magnetic_order": "none"}, "notes_on_the_results": {"notes": ["By Löwdin's projections, B's p orbital along the axis of Vzz holds 0.98 electrons, and the two across it 0.68 each on average. These counts move charge from anions to cations, so they compare only between sites with like neighbours, and to about 0.03 electron. In our tests such counts followed large changes of a gradient, but not always those of about 10%.", "Where the asymmetry is near 1, Vzz's sign and axis say little.", "The remaining notes are on the crystal's structure and ground state.", "Its volume ends 5% smaller than in the measured structure from which it began. The calculation leaves out thermal and zero-point expansion."]}, "run_times": {"this_property": ["r²SCAN+rVV10 single point with electric field gradients (40 atoms, 120 k-points): 16 s on 16 vCPUs (AMD EPYC).", "r²SCAN+rVV10 single point (40 atoms, 120 k-points): 17 s on 16 vCPUs (AMD EPYC).", "Together these used 8.8 vCPU-minutes."]}}